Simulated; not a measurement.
{"formula": "Hf4CuSnC2", "space_group": "P-6m2", "property": "optical response and colour of a metal", "method": {"name": "r²SCAN", "program": "dft", "known_error": "In our tests on 21 metals, its reflectance near 633 nm missed the measured one by 4 percentage points in the median, but by 19 to 28 in copper, TiN and AuAl₂, and in an earlier test by 38 in VN."}, "notes": ["The spectrum is that of independent particles, without local fields or spin–orbit coupling. The free electrons' damping isn't calculated, but taken as 0.1 eV. The transitions between bands are smeared by 0.1 eV, and their lifetimes, which would smooth peaks and dips, are left out.", "A reflectance is a flat surface's at normal incidence, and the colour is that of its mirror reflection in daylight. They and ε are means over polarisations. The film is free-standing and has that mean ε, and the sunlight is AM1.5G. The sphere is far smaller than the wavelength, and a value for a range is a mean over photon energy. The dip is the lowest clear local minimum from 390 to 750 nm, and its place is only rough.", "The lowest plasmon is taken as the first energy at which ε₁ rises through zero with an ε₂ under 2, or under 5 if that zero is sharp. The strongest peak of energy loss can lie far higher. Over 8 eV ε₁ often grazes zero, so the plasmon can be many eV wide, and another zero could have counted. Its energy hasn't been tested against measurement."], "values": {"unscreened_plasma_energy_of_free_electrons_eV": 3.72, "least_unscreened_plasma_energy_over_polarisations_eV": 2.51, "polarisation_of_plasmon_and_onset": "across c", "lowest_plasmon_eV": 17.3, "interband_onset_eV": null, "reflectance_percent": {"450 nm": 41, "550 nm": 47, "633 nm": 45, "650 nm": 47}, "permittivity_at_633_nm": {"ε1": 1.6, "ε2": 14}, "dip_in_reflectance": {"wavelength_nm": 610, "reflectance_percent": 45}, "interband_ε2": {"0.5 eV": 53, "0.75 eV": 41, "1 eV": 38, "1.25 eV": 33, "1.5 eV": 19, "2 eV": 14, "3 eV": 13, "5 eV": 10}, "colour_CIELAB": {"L*": 74, "a*": -4, "b*": 3, "C*": 5}, "sunlight_absorbed_by_an_opaque_piece_percent": 45, "daylight_through_a_10_nm_film_percent": 29, "width_of_hyperbolic_range_eV": 0.0, "absorption_of_a_small_sphere_in_water_um2_per_um3": {"400 to 700 nm": 16, "700 to 1350 nm": 6.1}, "mean_interband_ε2_from_800_to_2500_nm": 36}, "structure": {"cell": {"a": 3.295, "c": 13.909}, "sites": [["Hf", "2g", 0, 0, 0.3276], ["Hf", "2h", "1/3", "2/3", 0.1465], ["Cu", "1a", 0, 0, 0], ["Sn", "1d", "1/3", "2/3", 0.5], ["C", "2i", "2/3", "1/3", 0.2401]], "relaxed_in": "r²SCAN", "starting_structure": "a calculated one from the Open Quantum Materials Database"}, "ground_state": {"method": "r²SCAN", "program": "dft", "energy_above_hull_meV_per_atom": 100, "magnetic_order": "none"}, "notes_on_the_results": {"notes": ["The free electrons' plasma energy is 3.72 eV (4.2 across c and 2.5 along c). The plasmon is given for light polarised across c, where the crystal conducts best. That polarisation's ε₁ first rises through zero at 0.87 eV, but with an ε₂ of 37 that is too damped to count as a plasmon. The lowest zero that is sharp, or has little loss, is the plasmon at 17.30 eV.", "For light polarised across c, the ε₂ of the transitions between bands is already over 1 at 0.3 eV, the lowest energy that is looked at, so no onset is given. A clear window, in which it stays under 1 just above the plasmon, is looked for only where the plasmon lies under 5 eV.", "At 633 nm, depending on the polarisation, it reflects 47% across c and 43% along c, a contrast of 4 points.", "The absorption of a small sphere of it in water has no strong, clear peak between 0.5 and 5 eV, but rises to 48 μm² per μm³ by 5 eV. The sphere's plasmon needs ε₁ near −3.5 and a small ε₂.", "From 4.16 eV to 5.11 eV, ε₁ is negative for one polarisation and positive for another, and that is the widest of several such stretches. But to count as hyperbolic it has to be larger in size than ε₂ in both, and no such range is 0.05 eV wide. Within that stretch it comes nearest at 4.44 eV, where ε is −2.4 + 10i across c and 4.7 + 10i along c."]}, "run_times": {"this_property": ["r²SCAN single point with independent-particle optics (8 atoms, 676 k-points, 134 bands, k·p interpolation between the k-points): 3.4 min on 4 vCPUs (Intel Xeon)."]}}